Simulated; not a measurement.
{"material": "P4₂/mnm TaO₂(100) on I4/mmm TiH₂(101)", "family": "joints between two conductors", "design": {"substrate": "TiH2", "film": "TaO2", "fit": 1}, "method": "One abrupt interface between two stoichiometric slabs in vacuum, at 0 K, with the film strained to the substrate. Indices are on the axes of each space group's standard setting. Each crystal was relaxed beforehand in r²SCAN+rVV10 in VASP. The learned potential PET-MAD ranked its faces and endings, and with D3 chose the arrangement, and but for magnetic metals and some other magnets set the film's thinning and inner displacements and each slab's far face, which DFT holds as they are. r²SCAN+rVV10 in our DFT code (PAW, 480 eV, dipole correction) relaxed up to 6 Å on each side of the interface, and the same atoms of each slab alone, for up to three pairs of endings. The values are those of the pair with the highest work of separation less the cost of its two cuts, which is the potential's less what the bare slabs gain in DFT.", "check_against_measurements": {"summary": "The works were compared with published values for 30 pairs. The 6 pairs of solid elements, whose values rest on estimated surface energies, were 0.27 J/m² off (root mean square), but the 24 of a metal on a carbide, nitride or boride, mostly measured as liquid drops and then raised by 28% (the median by which the solid metals' calculated surface energies exceed their liquids' measured surface tensions), were 1.3 J/m² too high on average, and their differences hardly beat predicting none (1.15 against 1.26 J/m²). The work functions of 41 faces, nearly all of elements, were 0.31 eV off, and 0.11 eV too low on average. Works between other compounds, and the distance, are unchecked. About a fifth of the library was added after this comparison: most of its magnets, ordered alloys and semimetals, every crystal of over 24 atoms, and those with Pr, Nd or a noble gas.", "properties": {"work of separation": {"bar": "missed, with an error in a change of 1.18 J/m², against a bar of 0.45 and 1.44 for predicting no change", "least_change_taken_as_resolved": "1.45 J/m²"}, "contact potential": {"bar": "missed, with an error in a change of 0.41 eV, against a bar of 0.30 and 0.82 for predicting no change", "least_change_taken_as_resolved": "0.45 eV"}}}, "warnings": ["Nothing tests how far the two crystals would react in time, or whether this interface could be grown. Other faces, endings or oxygen contents can give very different values."], "caution": "Some of these results are doubtful; see the notes after them.", "substrate": {"formula": "TiH2", "space_group": "I4/mmm", "lattice_lengths_A": [3.194, 3.194, 4.168], "face": "(101)", "cells_in_the_ending": 1, "outer_planes_before_relaxing": "H, Ti at 0.6 Å, H at 1.3 Å, H at 2.5 Å", "on_the_relaxed_bare_face": "each element's outermost atom lies at a depth of 0.0 Å for H and 0.8 Å for Ti", "bare_work_function_eV": 4.14}, "film": {"formula": "TaO2", "space_group": "P4_2/mnm", "lattice_lengths_A": [4.948, 4.948, 2.853], "face": "(100)", "cells_in_the_ending": 1, "outer_planes_before_relaxing": "O, Ta at 1.1 Å, O at 2.1 Å, O at 2.5 Å", "on_the_relaxed_bare_face": "each element's outermost atom lies at a depth of 0.0 Å for O and 1.2 Å for Ta", "note": "The lattice lengths are the unstrained crystal's, and the bare levels the strained film's.", "bare_work_function_eV": 4.96}, "fit": "6 cells of TaO₂(100) on 10 of TiH₂(101), with [001] along [15-1], in 83.9 Å² and 210 atoms; the film is strained by +2.3% and −3.2% in the plane and +0.3% along its normal", "values": {"work_of_separation_J_per_m2": 1.52, "shortest_distance_across_A": 1.85, "contact_potential_eV": 0.82}, "standard_errors": {}, "definitions": {"work_of_separation_J_per_m2": "The energy to part the interface into two relaxed slabs, with the film still strained.", "shortest_distance_across_A": "The shortest distance between an atom of the substrate and one of the film.", "contact_potential_eV": "The film's work function less the substrate's, on the bare faces that join."}, "search": ["the learned potential PET-MAD, with D3's dispersion, relaxed 32 placings, and has a work of separation of 1.44 J/m² for this one", "TiH₂ ends, before relaxing and in one cell of its face, in H, Ti at 0.6 Å, H at 1.3 Å, H at 2.5 Å", "TaO₂ ends, before relaxing and in one cell of its face, in O, Ta at 1.1 Å, O at 2.1 Å, O at 2.5 Å"], "other_endings": [], "bonding": "shortest distance across 1.85 Å (Ta–H, the film's atom first); contacts within 1.17 times their covalent radii and 0.7 Å of both atoms' shortest: Ta–H 7.2 per nm² at 1.85–2.23 Å, O–Ti 13.1 per nm² at 1.88–2.55 Å, Ta–Ti 1.2 per nm² at 2.73 Å", "structure": {"cell_A": [[-6.393, -5.457, 0.0], [8.972, -5.457, 0.0], [0.0, 0.0, 35.84]], "symbols": "H Ti H H Ti H H Ti H H Ti H H Ti H H Ti H H Ti H H Ti H H Ti H H Ti H H Ti H H Ti H H Ti H H Ti H H Ti H H Ti H H Ti H H Ti H H Ti H H Ti H H Ti H H Ti H H Ti H H Ti H H Ti H H Ti H H Ti H H Ti H H Ti H H Ti H H Ti H H Ti H H Ti H H Ti H H Ti H H Ti H H Ti H H Ti H H Ti H H Ti H O Ta O O Ta O O Ta O O Ta O O Ta O O Ta O O Ta O O Ta O O Ta O O Ta O O Ta O O Ta O O Ta O O Ta O O Ta O O Ta O O Ta O O Ta O O Ta O O Ta O O Ta O O Ta O O Ta O O Ta O O Ta O O Ta O O Ta O O Ta O O Ta O O Ta O", "substrate_atoms": 120, "positions_from_the_learned_potential_A": [[-2.81, -3.91, 6.94], [4.66, -8.45, 7.73], [-1.36, -4.79, 8.32], [4.59, -8.41, 9.57], [-1.43, -4.75, 10.23], [-2.96, -3.81, 10.84], [-1.47, -4.68, 12.11], [-3.04, -3.8, 12.69], [4.4, -8.33, 13.27], [-3.1, -3.81, 14.53], [-3.14, -5.46, 15.44], [-1.48, -4.65, 15.59], [1.68, -6.64, 6.94], [0.17, -5.73, 7.73], [3.12, -7.52, 8.32], [0.11, -5.68, 9.57], [3.06, -7.47, 10.23], [1.53, -6.54, 10.84], [2.99, -7.45, 12.11], [1.48, -6.5, 12.72], [-0.02, -5.55, 13.38], [1.56, -6.53, 14.53], [1.35, -8.28, 15.47], [3.0, -7.44, 15.78], [0.27, -3.91, 6.94], [-1.24, -3.0, 7.73], [1.71, -4.79, 8.32], [-1.31, -2.95, 9.57], [1.65, -4.75, 10.23], [0.11, -3.81, 10.84], [1.6, -4.69, 12.12], [0.08, -3.76, 12.74], [-1.49, -2.86, 13.29], [0.09, -3.76, 14.64], [0.15, -5.47, 15.3], [0.79, -4.08, 16.67], [-1.15, -1.19, 6.94], [6.32, -5.73, 7.73], [0.3, -2.06, 8.32], [6.25, -5.68, 9.57], [0.23, -2.02, 10.23], [7.67, -6.54, 10.84], [0.15, -1.95, 12.13], [7.53, -6.49, 12.74], [6.03, -5.55, 13.47], [7.31, -6.49, 14.62], [-1.6, -2.87, 15.2], [0.01, -2.07, 14.95], [4.75, -6.64, 6.94], [3.24, -5.73, 7.73], [6.2, -7.52, 8.32], [3.18, -5.68, 9.57], [6.13, -7.47, 10.23], [4.6, -6.54, 10.84], [6.04, -7.45, 12.11], [4.53, -6.5, 12.72], [3.04, -5.53, 13.32], [4.55, -6.59, 14.62], [4.29, -8.43, 15.13], [5.59, -7.5, 16.13], [3.34, -3.91, 6.94], [1.83, -3.0, 7.73], [4.78, -4.79, 8.32], [1.77, -2.95, 9.57], [4.72, -4.75, 10.23], [3.19, -3.81, 10.84], [4.65, -4.67, 12.13], [3.1, -3.71, 12.76], [1.59, -2.81, 13.51], [3.09, -3.59, 14.67], [3.13, -5.49, 15.24], [4.62, -4.45, 14.95], [1.92, -1.19, 6.94], [0.42, -0.27, 7.73], [3.37, -2.06, 8.32], [0.35, -0.22, 9.57], [3.31, -2.02, 10.23], [1.77, -1.09, 10.84], [-3.15, -7.39, 12.13], [-4.68, -6.49, 12.77], [0.13, -0.16, 13.38], [-4.62, -6.48, 14.7], [1.64, -2.79, 15.57], [3.38, -2.17, 16.36], [3.09, -9.37, 6.94], [1.58, -8.45, 7.73], [-4.44, -4.79, 8.32], [1.52, -8.41, 9.57], [-4.5, -4.75, 10.23], [2.94, -9.27, 10.84], [-4.6, -4.71, 12.11], [2.82, -9.25, 12.73], [1.36, -8.29, 13.45], [2.69, -9.33, 14.64], [-0.02, -0.31, 15.32], [-4.98, -4.71, 15.84], [6.41, -3.91, 6.94], [4.9, -3.0, 7.73], [7.86, -4.79, 8.32], [4.84, -2.95, 9.57], [7.79, -4.75, 10.23], [6.26, -3.81, 10.84], [7.69, -4.72, 12.11], [-0.18, -9.22, 12.75], [-1.71, -8.26, 13.35], [-0.08, -9.19, 14.59], [5.89, -5.58, 15.52], [7.51, -5.32, 16.45], [-1.39, -6.64, 6.94], [-2.9, -5.73, 7.73], [0.05, -7.52, 8.32], [-2.97, -5.68, 9.57], [-0.01, -7.47, 10.23], [-1.55, -6.54, 10.84], [-0.07, -7.42, 12.12], [-1.59, -6.46, 12.73], [-3.13, -5.57, 13.37], [-1.59, -6.33, 14.57], [-1.55, -8.06, 15.26], [-1.11, -6.37, 16.31], [3.04, -3.8, 28.9], [4.34, -3.18, 27.61], [0.7, -1.41, 26.86], [3.37, -2.22, 26.29], [1.55, -2.27, 25.21], [-4.54, -5.94, 24.23], [2.53, -3.24, 23.82], [4.31, -3.16, 22.74], [0.57, -1.29, 21.79], [3.32, -2.16, 21.38], [1.6, -2.18, 20.3], [-4.59, -5.91, 19.37], [2.44, -3.27, 18.92], [4.23, -3.34, 17.78], [0.81, -1.41, 16.95], [8.59, -5.62, 28.9], [-5.47, -5.0, 27.61], [-0.14, -8.68, 26.86], [2.53, -9.5, 26.29], [0.71, -9.54, 25.21], [1.01, -7.76, 24.23], [8.08, -5.06, 23.82], [-5.5, -4.98, 22.74], [-0.27, -8.54, 21.71], [2.5, -9.44, 21.35], [0.77, -9.5, 20.26], [1.02, -7.81, 19.16], [8.19, -4.99, 18.86], [-5.31, -4.92, 17.73], [-0.23, -8.73, 16.76], [0.91, -5.62, 28.9], [2.21, -5.0, 27.61], [-1.43, -3.23, 26.86], [1.24, -4.04, 26.29], [-0.58, -4.09, 25.21], [-0.28, -2.3, 24.23], [0.4, -5.06, 23.82], [2.18, -4.98, 22.74], [-1.55, -3.1, 21.75], [1.15, -3.96, 21.3], [-0.64, -4.12, 20.24], [-0.2, -2.35, 19.38], [0.28, -5.18, 18.8], [2.14, -4.91, 17.79], [-1.4, -3.04, 17.16], [6.46, -7.44, 28.9], [-1.21, -1.36, 27.61], [4.12, -5.05, 26.86], [6.79, -5.86, 26.29], [4.97, -5.91, 25.21], [5.28, -4.12, 24.23], [5.95, -6.88, 23.82], [-1.24, -1.34, 22.74], [4.0, -4.92, 21.7], [6.73, -5.78, 21.27], [4.92, -5.97, 20.21], [5.37, -4.24, 19.29], [6.03, -6.87, 18.77], [-1.05, -1.19, 17.78], [4.04, -5.32, 17.02], [-1.22, -7.44, 28.9], [0.08, -6.82, 27.61], [-3.56, -5.05, 26.86], [-0.89, -5.86, 26.29], [-2.71, -5.91, 25.21], [-2.41, -4.12, 24.23], [-1.73, -6.88, 23.82], [0.05, -6.8, 22.74], [-3.69, -4.94, 21.79], [-0.92, -5.8, 21.34], [-2.74, -5.86, 20.3], [-2.44, -4.07, 19.38], [-1.89, -6.99, 18.9], [-0.22, -6.95, 17.86], [-3.3, -5.18, 17.3], [4.33, -9.25, 28.9], [-3.34, -3.18, 27.61], [1.99, -6.86, 26.86], [4.66, -7.68, 26.29], [2.84, -7.72, 25.21], [3.15, -5.94, 24.23], [3.82, -8.7, 23.82], [-3.37, -3.16, 22.74], [1.85, -6.72, 21.71], [4.63, -7.64, 21.32], [2.83, -7.72, 20.23], [3.11, -5.93, 19.3], [3.88, -8.6, 18.81], [-3.3, -3.17, 17.74], [1.41, -6.49, 16.7]], "relaxed_positions_A": [[-2.81, -3.91, 6.94], [4.66, -8.45, 7.73], [-1.36, -4.79, 8.32], [4.59, -8.41, 9.57], [-1.43, -4.75, 10.23], [-2.96, -3.81, 10.84], [-1.49, -4.67, 12.13], [-3.06, -3.79, 12.72], [4.38, -8.31, 13.33], [-3.14, -3.76, 14.58], [-3.21, -5.4, 15.49], [-1.55, -4.63, 15.68], [1.68, -6.64, 6.94], [0.17, -5.73, 7.73], [3.12, -7.52, 8.32], [0.11, -5.68, 9.57], [3.06, -7.47, 10.23], [1.53, -6.54, 10.84], [2.98, -7.43, 12.12], [1.47, -6.47, 12.78], [-0.05, -5.54, 13.44], [1.54, -6.44, 14.61], [1.27, -8.19, 15.49], [2.98, -7.53, 16.04], [0.27, -3.91, 6.94], [-1.24, -3.0, 7.73], [1.71, -4.79, 8.32], [-1.31, -2.95, 9.57], [1.65, -4.75, 10.23], [0.11, -3.81, 10.84], [1.58, -4.68, 12.12], [0.06, -3.76, 12.76], [-1.49, -2.84, 13.36], [0.03, -3.78, 14.69], [0.08, -5.5, 15.39], [0.68, -4.11, 16.7], [-1.15, -1.19, 6.94], [6.32, -5.73, 7.73], [0.3, -2.06, 8.32], [6.25, -5.68, 9.57], [0.23, -2.02, 10.23], [7.67, -6.54, 10.84], [0.13, -1.95, 12.15], [7.51, -6.47, 12.74], [6.03, -5.52, 13.48], [7.32, -6.46, 14.65], [-1.68, -2.84, 15.28], [-0.06, -2.05, 15.02], [4.75, -6.64, 6.94], [3.24, -5.73, 7.73], [6.2, -7.52, 8.32], [3.18, -5.68, 9.57], [6.13, -7.47, 10.23], [4.6, -6.54, 10.84], [6.01, -7.44, 12.12], [4.51, -6.46, 12.75], [3.03, -5.49, 13.38], [4.51, -6.57, 14.68], [4.25, -8.42, 15.2], [5.6, -7.45, 16.17], [3.34, -3.91, 6.94], [1.83, -3.0, 7.73], [4.78, -4.79, 8.32], [1.77, -2.95, 9.57], [4.72, -4.75, 10.23], [3.19, -3.81, 10.84], [4.62, -4.65, 12.14], [3.07, -3.67, 12.76], [1.56, -2.8, 13.53], [3.03, -3.59, 14.7], [3.12, -5.43, 15.28], [4.59, -4.46, 14.97], [1.92, -1.19, 6.94], [0.42, -0.27, 7.73], [3.37, -2.06, 8.32], [0.35, -0.22, 9.57], [3.31, -2.02, 10.23], [1.77, -1.09, 10.84], [-3.16, -7.37, 12.13], [-4.71, -6.49, 12.81], [0.11, -0.14, 13.42], [-4.68, -6.47, 14.75], [1.56, -2.8, 15.6], [3.22, -2.05, 16.33], [3.09, -9.37, 6.94], [1.58, -8.45, 7.73], [-4.44, -4.79, 8.32], [1.52, -8.41, 9.57], [-4.5, -4.75, 10.23], [2.94, -9.27, 10.84], [-4.61, -4.71, 12.13], [2.81, -9.23, 12.76], [1.34, -8.26, 13.48], [2.63, -9.31, 14.69], [-0.02, -0.29, 15.36], [-5.02, -4.66, 15.97], [6.41, -3.91, 6.94], [4.9, -3.0, 7.73], [7.86, -4.79, 8.32], [4.84, -2.95, 9.57], [7.79, -4.75, 10.23], [6.26, -3.81, 10.84], [7.67, -4.69, 12.13], [-0.22, -9.18, 12.76], [-1.74, -8.24, 13.41], [-0.11, -9.19, 14.61], [5.94, -5.52, 15.5], [7.54, -5.19, 16.45], [-1.39, -6.64, 6.94], [-2.9, -5.73, 7.73], [0.05, -7.52, 8.32], [-2.97, -5.68, 9.57], [-0.01, -7.47, 10.23], [-1.55, -6.54, 10.84], [-0.08, -7.39, 12.13], [-1.62, -6.44, 12.77], [-3.15, -5.56, 13.43], [-1.63, -6.33, 14.64], [-1.66, -8.04, 15.34], [-1.19, -6.35, 16.42], [2.96, -3.82, 28.97], [4.26, -3.21, 27.68], [0.62, -1.43, 26.94], [3.29, -2.25, 26.37], [1.47, -2.3, 25.29], [-4.62, -5.97, 24.3], [2.45, -3.27, 23.9], [4.24, -3.19, 22.82], [0.47, -1.28, 21.85], [3.19, -2.12, 21.44], [1.39, -2.31, 20.37], [-4.57, -6.01, 19.5], [2.35, -3.31, 18.99], [4.13, -3.35, 17.89], [0.79, -1.43, 17.0], [8.51, -5.64, 28.97], [-5.55, -5.03, 27.68], [-0.22, -8.71, 26.94], [2.45, -9.52, 26.37], [0.63, -9.57, 25.29], [0.94, -7.79, 24.3], [8.0, -5.09, 23.9], [-5.58, -5.01, 22.82], [-0.36, -8.54, 21.77], [2.4, -9.44, 21.44], [0.71, -9.53, 20.33], [0.95, -7.85, 19.25], [8.16, -4.99, 18.95], [-5.32, -4.97, 17.86], [-0.3, -8.78, 16.77], [0.83, -5.64, 28.97], [2.13, -5.03, 27.68], [-1.51, -3.25, 26.94], [1.16, -4.07, 26.37], [-0.66, -4.11, 25.29], [-0.35, -2.33, 24.3], [0.32, -5.09, 23.9], [2.1, -5.01, 22.82], [-1.65, -3.1, 21.82], [1.08, -4.0, 21.45], [-0.64, -4.11, 20.29], [-0.33, -2.28, 19.4], [0.19, -5.22, 18.89], [2.02, -4.93, 17.8], [-1.47, -3.02, 17.22], [6.38, -7.46, 28.97], [-1.29, -1.39, 27.68], [4.04, -5.07, 26.94], [6.71, -5.89, 26.37], [4.89, -5.93, 25.29], [5.2, -4.15, 24.3], [5.87, -6.91, 23.9], [-1.32, -1.37, 22.82], [3.91, -4.91, 21.78], [6.64, -5.79, 21.35], [4.85, -6.01, 20.25], [5.31, -4.27, 19.35], [5.95, -6.87, 18.85], [-1.11, -1.15, 17.78], [3.93, -5.3, 17.07], [-1.3, -7.46, 28.97], [0.0, -6.84, 27.68], [-3.64, -5.07, 26.94], [-0.97, -5.89, 26.37], [-2.79, -5.93, 25.29], [-2.49, -4.15, 24.3], [-1.81, -6.91, 23.9], [-0.03, -6.83, 22.82], [-3.8, -4.93, 21.85], [-1.04, -5.79, 21.45], [-2.75, -5.84, 20.39], [-2.52, -4.11, 19.46], [-1.98, -7.05, 19.05], [-0.35, -7.04, 17.93], [-3.32, -5.22, 17.36], [4.25, -9.28, 28.97], [-3.42, -3.21, 27.68], [1.91, -6.89, 26.94], [4.58, -7.7, 26.37], [2.76, -7.75, 25.29], [3.07, -5.97, 24.3], [3.74, -8.73, 23.9], [-3.45, -3.19, 22.82], [1.75, -6.73, 21.78], [4.54, -7.62, 21.42], [2.76, -7.74, 20.29], [3.05, -5.96, 19.35], [3.82, -8.67, 18.94], [-3.37, -3.18, 17.8], [1.29, -6.58, 16.83]], "largest_force_eV_per_A": 0.071}, "notes_on_the_results": {"warnings": ["The joined cell has rearranged, moving an atom of H in TiH₂ by 1.3 Å, and another search could end elsewhere."]}, "run_times": ["structure search with the learned potential PET-MAD and D3 (210 atoms): 807 s on 16 vCPUs (Intel Xeon).", "r²SCAN+rVV10 relaxation of a slab in our DFT code, 4 runs (90 to 210 atoms): 96 to 576 s each on 16 vCPUs (Intel Xeon).", "r²SCAN+rVV10 single point of a slab in our DFT code, 3 runs (90 to 210 atoms): 50 to 386 s each on 16 vCPUs (Intel Xeon)."]}